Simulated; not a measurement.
{"formula": "Sr2In2O5", "space_group": "C2/m", "property": "point defect", "of": {"defect": "Sr on In's site"}, "method": {"name": "HSE06 supercell at one k-point, with the atoms held where r²SCAN left them after a search in PBEsol, and corrected for its size", "program": "VASP 6.6.1, with our DFT code for the band gap and the permittivities, and pydefect 0.10.1 for the correction", "known_error": "This sort of defect wasn't checked systematically, but donors' levels deeper than 0.1 eV were 0.3 eV from measured ones on average, and anion vacancies' 0.5 eV; it binds localised holes less deeply than our study in r²SCAN, by up to 2 eV in the widest gaps."}, "notes": ["Charges from +1 to −1 were calculated, in a supercell of 72 atoms whose images lie 10.6 Å apart. There, at one mean-value k-point, away from Γ, VASP relaxed nine defect structures with PBEsol, and then, with r²SCAN, the best at each charge that the defect held. A relaxation stops, often at its first step in the second functional, once it is predicted to gain under 4 meV more in the first or 8 meV in the second, and that gain is counted. One that runs out of steps may have up to 50 meV left. The size correction (after Kumagai and Oba) uses a static permittivity of 10.8 to 18.6 by axis.", "Only the nearest neighbours are listed, so longer bonds may be left out.", "The remaining notes are on the crystal's structure and ground state.", "The gap of an oxide of Zn, Cd, In or tetravalent Sn in r²SCAN is often half the real one."], "caution": "Some of these results are doubtful; see the notes after them.", "structure": {"cell": {"a": 11.621, "b": 4.124, "c": 6.694, "beta": 123.84}, "sites": [["Sr", "4i", 0.3756, 0, 0.7252], ["In", "4i", 0.1117, 0, 0.8079], ["O", "2a", 0, 0, 0], ["O", "4i", 0.122, 0, 0.4998], ["O", "4i", 0.3497, 0, 0.0836]], "relaxed_in": "r²SCAN", "starting_structure": "a calculated one from the Alexandria database"}, "values": {"host_band_gap_eV": 3.03, "stable_charges": [0, -1], "further_charges_may_be_stable": true, "transition_levels": [{"charges": "0/-1", "above_valence_band_eV": 0.87, "below_conduction_band_eV": 2.16}]}, "ground_state": {"method": "r²SCAN", "program": "our DFT code", "energy_above_hull_meV_per_atom": 87, "magnetic_order": "none"}, "notes_on_the_results": {"notes": ["VASP then ran HSE06 on two of the defect's structures and on the perfect cell, with the atoms held. Those are the states that were stable in r²SCAN or might become so, and the hybrid hasn't tested any other charge. The valence-band top is the perfect cell's highest level, moved by r²SCAN's step from its k-point to the true top, and the gap of 3.0 eV is HSE06's by our DFT code.", "As the Fermi level rises through the gap, the defect's charge goes from 0 to −1. (0/−1) lies 0.87 eV above the valence-band top and 2.16 eV below the conduction-band bottom. No positive state was found to be stable in the gap (but no starting structure put a second hole into the first one's distortion).", "Counting from the valence-band top, the study from r²SCAN's energies, in the same gap, has (0/−1) at 1.29 eV. That study's energy at a charge of 0 isn't plain r²SCAN's, whose self-interaction tends to spread a carrier. The trapped hole's energy is taken from its orbital, as calculated in the same structure without that carrier.", "At a charge of −1, it has 6 O at 2.35 to 2.50 Å, where In had 6 O at 2.13 to 2.32 Å. At a charge of 0, with one unpaired electron and 88% of the atoms' spin on two O, it has 6 O at 2.33 to 2.50 Å, where In had 6 O at 2.13 to 2.32 Å.", "With self-interaction taken out, the study in r²SCAN traps a hole 1.29 eV from the valence-band top, at a charge of 0. Methods can differ by half an eV or more on such a carrier, even on one structure.", "HSE06 often makes so wide a gap too narrow, by a few tenths of an eV or, in the widest, by over 2 eV, so levels may lie further from one edge or both than is given, and one just inside the true gap may be missed.", "The remaining notes are on the crystal's structure and ground state.", "Another structure of this formula, a measured one (COD 2002271) in space group Ima2, lies 41 meV per atom below the crystal."]}, "run_times": {"this_property": ["Our DFT code, r²SCAN single point (9 atoms, 72 k-points): 4 s on 4 vCPUs (AMD EPYC).", "Our DFT code, HSE06 single point with band energies (9 atoms, 72 k-points, bands at 3 k-points): 80 s on 16 vCPUs (Intel Xeon).", "Our DFT code, r²SCAN single point with band energies (9 atoms, 135 k-points, bands at 4 k-points): 4 s on 4 vCPUs (AMD EPYC).", "Our DFT code, r²SCAN DFPT Γ-point phonons, permittivity and Born charges with their ground state (9 atoms, 120 k-points, further k-points of its own for the field's response): 32 s on 16 vCPUs (AMD EPYC).", "pydefect, finite-size charge corrections, 16 runs: 2 to 3 s each on 4 vCPUs (AMD EPYC), summing to 33 s.", "Its runs, timed or not, include those on the perfect crystal, and the semilocal search for the defect's structures."]}}